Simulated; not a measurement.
{"material": "amorphous SiO₂/largely crystalline HfO₂ with an oxide layer of 75% Mg and 25% Ba", "family": "dipole layers between amorphous silica and largely crystalline hafnia", "design": {"dopant": "Mg", "codopant": "Ba", "share": 25}, "added_cations_1e14_per_cm2": {"Ba": 1.81, "Mg": 5.44}, "method": "Learned potentials made this structure. NEP89 quenched the two films, and PET-MAD relaxed them, and then, with every mass set to 25 u, melted the middle of the stack at 5000 K, held it at 3200 K for 4.5 ps, cooled it to 1400 K in 9 ps and then to 100 K, and relaxed it. r²SCAN at 500 eV (PAW, Γ point, dipole correction) then relaxed it for up to 12 steps, towards 0.12 eV/Å. Atoms tagged 0 stayed where the potentials put them, and those tagged 2 moved as one body. The undoped stacks' and crystalline oxides' values were calculated beforehand in the DFT code, with the same PAW files. A threshold shift is the vacuum step of a blank, which is the same stack with a layer of HfO₂, less this stack's.", "check_against_measurements": "This method missed its check: for six elements, differences between mean shifts were 0.32 V off, where 0.25 was allowed and predicting no change gives 0.44. That supports a large change's direction, and not its size. The other quantities are unchecked. No measured shift was compared for Ba.", "limits": "There is no silicon channel, gate metal or fixed charge, and the layer was put at the interface by hand. The potentials have no explicit long-range electrostatics. PET-MAD's energies favour large dipoles more than r²SCAN's do, so it probably exaggerates differences between layers. The slab's free faces can set its gap. The melt's height is fixed by an assumed volume for each oxide, which the added thickness mostly repeats.", "note": "This is one small glass. Its step scatters from glass to glass by 0.6 to 1.2 V, depending on the layer, so only the mean of many is a prediction. A state's shares are as the DFT code divides it among the atoms, and another division would give other shares.", "zero_of_the_shifts": "The blank only adds HfO₂ to HfO₂, which should shift nothing, yet its vacuum step lies 0.26 ± 0.05 V from that of the stack with no layer, for an unknown cause. So the zero of these shifts is unsure by about that much, and those from the blank were mostly more negative than the measured ones.", "threshold_shift_of_all_cells_V": {"mean": -0.705, "standard_error": 0.079, "cells": 128, "mean_from_the_stack_with_no_layer": -0.441}, "r2SCAN": {"vacuum_step_hafnia_less_silica_eV": 0.655, "slab_gap_eV": 3.171, "highest_filled_state_shares": {"O": 0.93, "Si": 0.01, "Hf": 0.04, "Ba": 0.0, "Mg": 0.02}, "lowest_empty_state_shares": {"O": 0.59, "Si": 0.39, "Hf": 0.0, "Ba": 0.01, "Mg": 0.01}, "threshold_shift_V": -2.274, "largest_force_left_eV_per_angstrom": 0.054, "dopants": {"Ba": {"effective_coordination_number": 5.99, "oxygen_bond_angstrom": 2.726, "share_of_its_oxygens_on_Si": 0.8, "share_of_its_oxygens_on_Hf": 0.33}, "Mg": {"effective_coordination_number": 3.84, "oxygen_bond_angstrom": 1.991, "share_of_its_oxygens_on_Si": 0.6, "share_of_its_oxygens_on_Hf": 0.45}}, "Si_O_Si_bridges": 42, "oxygens_on_one_Si": 13, "O_O_bonds": 0}, "structure_from_the_learned_potentials": {"cell_angstrom": [10.5, 10.5, 29.0], "elements": "O O O O O O Si Si O Si Si O Si Si O O O Si O O O O O Si O Si O O O O O O Si O O Si Si Si O Si O O O O Si O O O Si O O Si Si Si O Si O O O Si O Si O O O Si O O O Si O O O Hf O Hf O O Hf O O O O O Hf Hf O O O O O O Hf O Hf O O O O Hf O O O O O O Hf Hf Hf Hf O O Hf O O O Hf Hf O O O Hf O O O Hf Hf Hf O Hf O O O Hf Hf O O Hf O O O O O Hf O O O Ba O O Ba Mg O O Mg Mg Mg Mg Mg O", "tags": "0100101101011100000011111000011001011101100101010000111000100011111111112112211222121222121121121111222111121211222221222121222221211211121121111111111111111111", "positions_angstrom": [[6.141, 8.973, 7.593], [8.201, 5.766, 13.024], [9.391, 1.949, 9.353], [10.166, 5.298, 6.547], [1.064, 7.711, 10.051], [6.963, 2.756, 8.706], [8.324, 3.213, 9.48], [9.929, 0.775, 12.751], [1.742, 6.793, 5.775], [4.545, 8.627, 10.711], [8.683, 5.002, 7.153], [8.897, 1.776, 13.55], [8.318, 4.97, 11.705], [6.677, 8.804, 15.226], [5.403, 3.307, 6.748], [3.148, 7.397, 7.952], [1.824, 9.548, 8.276], [3.17, 6.574, 6.547], [3.683, 3.306, 8.726], [4.172, 9.455, 9.342], [5.039, 9.831, 11.613], [9.942, 4.612, 11.517], [10.267, 9.916, 13.598], [3.465, 4.041, 10.463], [5.509, 7.406, 10.332], [0.199, 6.823, 6.298], [8.494, 9.266, 6.869], [4.538, 7.1, 5.819], [6.724, 8.22, 5.298], [1.28, 4.24, 13.665], [9.023, 0.335, 11.437], [7.877, 6.436, 6.932], [0.592, 8.653, 8.863], [1.849, 3.8, 11.078], [10.077, 9.801, 9.347], [9.005, 0.402, 9.858], [2.203, 6.844, 10.835], [5.272, 0.025, 13.062], [7.638, 0.006, 9.107], [9.768, 9.589, 15.119], [6.45, 1.123, 12.704], [3.407, 5.007, 6.799], [8.854, 4.558, 8.727], [1.457, 6.219, 12.107], [5.357, 8.448, 6.236], [8.267, 8.986, 14.875], [4.016, 9.436, 6.578], [1.95, 2.262, 15.046], [8.147, 7.855, 6.087], [7.968, 3.675, 6.468], [6.979, 1.038, 6.76], [7.304, 10.127, 7.581], [1.618, 3.856, 15.28], [5.843, 5.836, 10.119], [3.873, 2.587, 11.281], [4.506, 4.257, 7.714], [0.11, 7.644, 7.699], [5.345, 5.358, 8.628], [5.812, 9.332, 13.978], [3.329, 9.028, 8.027], [9.567, 7.525, 5.319], [6.842, 2.643, 7.096], [7.842, 3.42, 11.018], [1.654, 8.05, 18.108], [2.962, 5.657, 10.026], [7.285, 2.105, 13.798], [5.003, 4.704, 10.996], [4.687, 0.228, 18.012], [7.402, 5.761, 10.527], [0.937, 4.681, 12.137], [3.218, 7.991, 11.362], [4.041, 0.767, 13.744], [10.289, 3.536, 23.7], [3.271, 9.208, 18.548], [10.282, 7.744, 19.711], [10.288, 10.227, 22.175], [5.038, 9.108, 21.888], [6.76, 5.227, 19.911], [5.026, 6.634, 19.583], [5.037, 6.386, 21.688], [5.038, 3.857, 21.878], [6.786, 3.537, 23.698], [1.531, 2.662, 17.877], [8.538, 9.112, 21.882], [5.006, 1.498, 19.546], [6.788, 4.975, 22.168], [10.29, 6.343, 23.64], [10.286, 1.093, 23.652], [6.798, 2.491, 19.662], [1.537, 9.107, 21.883], [6.791, 4.544, 16.263], [0.226, 4.124, 16.105], [1.537, 7.634, 23.272], [3.209, 0.015, 20.085], [3.264, 4.049, 18.163], [8.539, 3.862, 21.886], [8.498, 0.081, 18.092], [3.303, 7.768, 19.987], [8.682, 5.281, 18.062], [6.791, 9.205, 18.403], [5.045, 1.136, 21.691], [8.538, 6.389, 21.686], [3.285, 8.783, 23.702], [6.702, 10.483, 19.996], [4.972, 8.151, 18.128], [1.575, 0.049, 17.949], [6.848, 4.036, 18.115], [1.538, 2.388, 23.277], [8.534, 6.625, 19.563], [5.037, 7.636, 23.275], [10.293, 5.233, 20.043], [8.579, 2.736, 17.838], [10.29, 4.973, 22.169], [3.288, 6.34, 23.644], [1.542, 6.384, 21.686], [10.286, 8.784, 23.699], [3.288, 10.221, 22.174], [10.325, 9.104, 18.182], [6.787, 6.343, 23.643], [6.788, 8.785, 23.701], [8.539, 1.142, 21.691], [1.517, 1.382, 19.563], [1.54, 3.855, 21.882], [8.467, 8.063, 18.007], [3.289, 3.534, 23.699], [3.289, 4.973, 22.169], [8.537, 7.639, 23.27], [5.039, 2.389, 23.273], [3.29, 1.092, 23.643], [8.554, 1.425, 19.587], [1.534, 1.135, 21.694], [6.782, 7.728, 19.85], [4.896, 5.39, 17.944], [6.788, 10.227, 22.176], [10.352, 4.024, 18.244], [10.338, 10.474, 19.957], [6.917, 1.672, 15.311], [8.538, 2.389, 23.277], [5.063, 2.768, 17.76], [10.293, 2.542, 19.729], [6.792, 1.094, 23.651], [3.337, 5.22, 19.987], [2.97, 4.472, 16.002], [1.555, 6.624, 19.61], [0.854, 1.36, 12.26], [1.542, 5.23, 18.182], [6.433, 9.844, 16.45], [8.771, 6.051, 15.377], [6.309, 7.295, 15.56], [10.486, 8.563, 16.117], [1.962, 1.352, 9.921], [5.316, 5.717, 16.021], [3.278, 2.566, 19.681], [6.719, 3.516, 13.375], [8.37, 1.314, 16.512], [5.333, 1.156, 16.364], [5.789, 2.974, 11.779], [1.164, 1.284, 16.463], [2.539, 1.874, 13.226], [9.968, 0.528, 15.878]]}, "structure_after_r2SCAN": {"cell_angstrom": [10.5, 10.5, 29.0], "elements": "O O O O O O Si Si O Si Si O Si Si O O O Si O O O O O Si O Si O O O O O O Si O O Si Si Si O Si O O O O Si O O O Si O O Si Si Si O Si O O O Si O Si O O O Si O O O Si O O O Hf O Hf O O Hf O O O O O Hf Hf O O O O O O Hf O Hf O O O O Hf O O O O O O Hf Hf Hf Hf O O Hf O O O Hf Hf O O O Hf O O O Hf Hf Hf O Hf O O O Hf Hf O O Hf O O O O O Hf O O O Ba O O Ba Mg O O Mg Mg Mg Mg Mg O", "tags": "0100101101011100000011111000011001011101100101010000111000100011111111112112211222121222121121121111222111121211222221222121222221211211121121111111111111111111", "positions_angstrom": [[6.141, 8.973, 7.593], [8.198, 5.787, 12.968], [9.391, 1.949, 9.353], [10.166, 5.298, 6.547], [1.026, 7.675, 10.045], [6.963, 2.756, 8.706], [8.32, 3.211, 9.485], [9.838, 0.623, 12.794], [1.742, 6.793, 5.775], [4.463, 8.635, 10.742], [8.683, 5.002, 7.153], [8.812, 1.627, 13.585], [8.313, 4.986, 11.66], [6.432, 8.596, 15.149], [5.403, 3.307, 6.748], [3.148, 7.397, 7.952], [1.824, 9.548, 8.276], [3.17, 6.574, 6.547], [3.683, 3.306, 8.726], [4.172, 9.455, 9.342], [4.744, 9.917, 11.646], [9.925, 4.588, 11.439], [10.101, 9.723, 13.595], [3.458, 4.016, 10.446], [5.471, 7.434, 10.376], [0.199, 6.823, 6.298], [8.494, 9.266, 6.869], [4.538, 7.1, 5.819], [6.724, 8.22, 5.298], [1.149, 4.017, 13.626], [8.958, 0.285, 11.431], [7.877, 6.436, 6.932], [0.592, 8.653, 8.863], [1.84, 3.724, 11.064], [10.077, 9.801, 9.347], [9.004, 0.399, 9.862], [2.143, 6.779, 10.837], [5.158, 0.018, 13.106], [7.638, 0.006, 9.107], [9.505, 9.302, 15.072], [6.338, 1.079, 12.683], [3.407, 5.007, 6.799], [8.854, 4.558, 8.727], [1.448, 6.11, 12.122], [5.357, 8.448, 6.236], [8.015, 8.708, 14.753], [4.016, 9.436, 6.578], [1.56, 1.988, 15.075], [8.147, 7.855, 6.087], [7.968, 3.675, 6.468], [6.979, 1.038, 6.76], [7.304, 10.127, 7.581], [1.287, 3.599, 15.284], [5.813, 5.86, 10.132], [3.916, 2.579, 11.237], [4.506, 4.257, 7.714], [0.11, 7.644, 7.699], [5.345, 5.358, 8.628], [5.632, 9.207, 13.885], [3.329, 9.028, 8.027], [9.567, 7.525, 5.319], [6.842, 2.643, 7.096], [7.807, 3.44, 11.007], [1.302, 7.68, 18.074], [2.907, 5.613, 10.004], [7.209, 1.991, 13.834], [4.972, 4.735, 11.01], [4.238, -0.097, 17.842], [7.381, 5.78, 10.489], [0.896, 4.579, 12.122], [3.149, 7.939, 11.348], [4.005, 0.772, 13.946], [9.922, 3.138, 23.654], [2.921, 8.849, 18.473], [9.921, 7.365, 19.681], [9.92, 9.829, 22.129], [4.671, 8.71, 21.842], [6.399, 4.834, 19.846], [4.671, 6.277, 19.559], [4.67, 5.988, 21.643], [4.671, 3.459, 21.833], [6.418, 3.139, 23.652], [1.159, 2.314, 17.852], [8.17, 8.714, 21.836], [4.639, 1.084, 19.461], [6.42, 4.577, 22.123], [9.923, 5.945, 23.594], [9.918, 0.695, 23.606], [6.424, 2.088, 19.616], [1.17, 8.709, 21.837], [6.387, 4.326, 16.256], [-0.122, 3.867, 16.043], [1.17, 7.236, 23.226], [2.877, -0.366, 20.024], [2.912, 3.695, 18.156], [8.171, 3.464, 21.84], [8.191, -0.349, 18.137], [2.963, 7.407, 19.923], [8.335, 4.883, 18.018], [6.478, 8.79, 18.358], [4.678, 0.738, 21.645], [8.17, 5.991, 21.64], [2.917, 8.385, 23.656], [6.283, 10.074, 19.918], [4.649, 7.801, 18.059], [1.2, -0.312, 17.913], [6.501, 3.658, 18.058], [1.17, 1.99, 23.231], [8.191, 6.222, 19.523], [4.67, 7.238, 23.229], [9.926, 4.847, 19.996], [8.2, 2.331, 17.788], [9.923, 4.575, 22.123], [2.921, 5.942, 23.598], [1.175, 5.986, 21.64], [9.919, 8.386, 23.653], [2.92, 9.823, 22.128], [9.98, 8.731, 18.175], [6.42, 5.945, 23.597], [6.421, 8.387, 23.655], [8.172, 0.743, 21.645], [1.163, 1.008, 19.538], [1.172, 3.456, 21.836], [8.131, 7.637, 17.926], [2.922, 3.136, 23.653], [2.921, 4.575, 22.123], [8.17, 7.241, 23.225], [4.672, 1.991, 23.227], [2.923, 0.694, 23.598], [8.195, 1.061, 19.569], [1.166, 0.736, 21.648], [6.45, 7.343, 19.806], [4.486, 5.066, 17.93], [6.421, 9.829, 22.13], [9.995, 3.654, 18.22], [10.014, 10.09, 19.933], [6.673, 1.455, 15.254], [8.171, 1.991, 23.232], [4.727, 2.42, 17.692], [9.928, 2.163, 19.696], [6.425, 0.696, 23.605], [2.972, 4.847, 19.961], [2.643, 4.173, 15.994], [1.21, 6.261, 19.577], [0.786, 1.177, 12.301], [1.184, 4.865, 18.16], [6.246, 9.632, 16.401], [8.409, 5.754, 15.427], [5.957, 7.114, 15.463], [10.187, 8.258, 16.068], [2.034, 1.271, 10.031], [4.953, 5.559, 16.081], [2.932, 2.185, 19.628], [6.766, 3.448, 13.417], [7.913, 0.797, 16.55], [4.933, 0.912, 16.193], [5.779, 2.997, 11.826], [0.778, 0.96, 16.464], [2.371, 1.708, 13.386], [9.588, 0.217, 15.878]]}, "run_times": ["melt and quench of 2 cells with the learned potential PET-MAD, 64 runs (160 atoms): 1,922 to 4,741 s each on 4 vCPUs (AMD EPYC, Intel Xeon).", "r²SCAN relaxation, 128 runs (160 atoms): 96 to 1,049 s each on 16 vCPUs (AMD EPYC, Intel Xeon).", "HSE06 single point, 4 runs (160 atoms): 416 to 700 s each on 16 vCPUs (AMD EPYC, Intel Xeon)."]}